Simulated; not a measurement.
{"formula": "SiC", "space_group": "P3m1", "property": "electric field gradients and quadrupole couplings", "method": {"name": "r²SCAN", "program": "our DFT code", "known_error": "In our tests on 74 crystals, 83 quadrupole couplings of various elements lay typically 10% from the measured ones, and within 25% four times in five, though small ones can be far off."}, "notes": ["The gradients are for atoms at rest. Vzz is the tensor's principal value of largest size. A site's number counts its element's sites in the structure's order.", "The remaining notes are on the crystal's structure and ground state.", "The gap in r²SCAN is typically 20 to 30% too narrow, by our tests."], "caution": "The crystal's structure or ground state is in some doubt; see the notes after the results.", "structure": {"cell": {"a": 3.079, "c": 90.638}, "sites": [["Si", "1a", 0, 0, 0], ["Si", "1a", 0, 0, 0.0556], ["Si", "1a", 0, 0, 0.1112], ["Si", "1a", 0, 0, 0.2222], ["Si", "1a", 0, 0, 0.2778], ["Si", "1a", 0, 0, 0.3889], ["Si", "1a", 0, 0, 0.4445], ["Si", "1a", 0, 0, 0.5556], ["Si", "1a", 0, 0, 0.6667], ["Si", "1a", 0, 0, 0.7223], ["Si", "1a", 0, 0, 0.8333], ["Si", "1a", 0, 0, 0.8889], ["Si", "1b", "1/3", "2/3", 0.0278], ["Si", "1b", "1/3", "2/3", 0.1389], ["Si", "1b", "1/3", "2/3", 0.1945], ["Si", "1b", "1/3", "2/3", 0.3056], ["Si", "1b", "1/3", "2/3", 0.3612], ["Si", "1b", "1/3", "2/3", 0.4722], ["Si", "1b", "1/3", "2/3", 0.5278], ["Si", "1b", "1/3", "2/3", 0.6111], ["Si", "1b", "1/3", "2/3", 0.6945], ["Si", "1b", "1/3", "2/3", 0.7778], ["Si", "1b", "1/3", "2/3", 0.8611], ["Si", "1b", "1/3", "2/3", 0.9445], ["Si", "1c", "2/3", "1/3", 0.0834], ["Si", "1c", "2/3", "1/3", 0.1667], ["Si", "1c", "2/3", "1/3", 0.25], ["Si", "1c", "2/3", "1/3", 0.3334], ["Si", "1c", "2/3", "1/3", 0.4167], ["Si", "1c", "2/3", "1/3", 0.5], ["Si", "1c", "2/3", "1/3", 0.5833], ["Si", "1c", "2/3", "1/3", 0.6389], ["Si", "1c", "2/3", "1/3", 0.75], ["Si", "1c", "2/3", "1/3", 0.8056], ["Si", "1c", "2/3", "1/3", 0.9167], ["Si", "1c", "2/3", "1/3", 0.9723], ["C", "1a", 0, 0, 0.0208], ["C", "1a", 0, 0, 0.0764], ["C", "1a", 0, 0, 0.132], ["C", "1a", 0, 0, 0.2431], ["C", "1a", 0, 0, 0.2987], ["C", "1a", 0, 0, 0.4097], ["C", "1a", 0, 0, 0.4653], ["C", "1a", 0, 0, 0.5764], ["C", "1a", 0, 0, 0.6875], ["C", "1a", 0, 0, 0.7431], ["C", "1a", 0, 0, 0.8542], ["C", "1a", 0, 0, 0.9098], ["C", "1b", "1/3", "2/3", 0.0487], ["C", "1b", "1/3", "2/3", 0.1597], ["C", "1b", "1/3", "2/3", 0.2153], ["C", "1b", "1/3", "2/3", 0.3264], ["C", "1b", "1/3", "2/3", 0.382], ["C", "1b", "1/3", "2/3", 0.4931], ["C", "1b", "1/3", "2/3", 0.5487], ["C", "1b", "1/3", "2/3", 0.632], ["C", "1b", "1/3", "2/3", 0.7154], ["C", "1b", "1/3", "2/3", 0.7987], ["C", "1b", "1/3", "2/3", 0.882], ["C", "1b", "1/3", "2/3", 0.9654], ["C", "1c", "2/3", "1/3", 0.1043], ["C", "1c", "2/3", "1/3", 0.1876], ["C", "1c", "2/3", "1/3", 0.2709], ["C", "1c", "2/3", "1/3", 0.3543], ["C", "1c", "2/3", "1/3", 0.4376], ["C", "1c", "2/3", "1/3", 0.5209], ["C", "1c", "2/3", "1/3", 0.6042], ["C", "1c", "2/3", "1/3", 0.6598], ["C", "1c", "2/3", "1/3", 0.7708], ["C", "1c", "2/3", "1/3", 0.8264], ["C", "1c", "2/3", "1/3", 0.9375], ["C", "1c", "2/3", "1/3", 0.9931]], "relaxed_in": "r²SCAN", "starting_structure": "a measured one from the Crystallography Open Database"}, "values": {"sites": {"Si1": {"Vzz_1e21_V_per_m2": 0.187, "asymmetry": 0.0}, "Si2": {"Vzz_1e21_V_per_m2": 0.3, "asymmetry": 0.0}, "Si3": {"Vzz_1e21_V_per_m2": 0.26, "asymmetry": 0.0}, "Si4": {"Vzz_1e21_V_per_m2": 0.191, "asymmetry": 0.0}, "Si5": {"Vzz_1e21_V_per_m2": 0.26, "asymmetry": 0.0}, "Si6": {"Vzz_1e21_V_per_m2": 0.191, "asymmetry": 0.0}, "Si7": {"Vzz_1e21_V_per_m2": 0.26, "asymmetry": 0.0}, "Si8": {"Vzz_1e21_V_per_m2": 0.154, "asymmetry": 0.0}, "Si9": {"Vzz_1e21_V_per_m2": 0.191, "asymmetry": 0.0}, "Si10": {"Vzz_1e21_V_per_m2": 0.26, "asymmetry": 0.0}, "Si11": {"Vzz_1e21_V_per_m2": 0.19, "asymmetry": 0.0}, "Si12": {"Vzz_1e21_V_per_m2": 0.26, "asymmetry": 0.0}, "Si13": {"Vzz_1e21_V_per_m2": -0.062, "asymmetry": 0.0}, "Si14": {"Vzz_1e21_V_per_m2": 0.189, "asymmetry": 0.0}, "Si15": {"Vzz_1e21_V_per_m2": 0.26, "asymmetry": 0.0}, "Si16": {"Vzz_1e21_V_per_m2": 0.189, "asymmetry": 0.0}, "Si17": {"Vzz_1e21_V_per_m2": 0.26, "asymmetry": 0.0}, "Si18": {"Vzz_1e21_V_per_m2": 0.192, "asymmetry": 0.0}, "Si19": {"Vzz_1e21_V_per_m2": 0.26, "asymmetry": 0.0}, "Si20": {"Vzz_1e21_V_per_m2": -0.061, "asymmetry": 0.0}, "Si21": {"Vzz_1e21_V_per_m2": -0.064, "asymmetry": 0.0}, "Si22": {"Vzz_1e21_V_per_m2": -0.064, "asymmetry": 0.0}, "Si23": {"Vzz_1e21_V_per_m2": -0.065, "asymmetry": 0.0}, "Si24": {"Vzz_1e21_V_per_m2": -0.067, "asymmetry": 0.0}, "Si25": {"Vzz_1e21_V_per_m2": -0.07, "asymmetry": 0.0}, "Si26": {"Vzz_1e21_V_per_m2": -0.064, "asymmetry": 0.0}, "Si27": {"Vzz_1e21_V_per_m2": -0.064, "asymmetry": 0.0}, "Si28": {"Vzz_1e21_V_per_m2": -0.066, "asymmetry": 0.0}, "Si29": {"Vzz_1e21_V_per_m2": -0.064, "asymmetry": 0.0}, "Si30": {"Vzz_1e21_V_per_m2": -0.063, "asymmetry": 0.0}, "Si31": {"Vzz_1e21_V_per_m2": 0.194, "asymmetry": 0.0}, "Si32": {"Vzz_1e21_V_per_m2": 0.27, "asymmetry": 0.0}, "Si33": {"Vzz_1e21_V_per_m2": 0.191, "asymmetry": 0.0}, "Si34": {"Vzz_1e21_V_per_m2": 0.26, "asymmetry": 0.0}, "Si35": {"Vzz_1e21_V_per_m2": 0.189, "asymmetry": 0.0}, "Si36": {"Vzz_1e21_V_per_m2": 0.26, "asymmetry": 0.0}, "C1": {"Vzz_1e21_V_per_m2": 0.04, "asymmetry": 0.0, "Vzz_axis": "along c (towards a neighbouring Si)"}, "C2": {"Vzz_1e21_V_per_m2": 0.048, "asymmetry": 0.0, "Vzz_axis": "along c (towards a neighbouring Si)"}, "C3": {"Vzz_1e21_V_per_m2": 0.012, "asymmetry": 0.0, "Vzz_axis": "along c (towards a neighbouring Si)"}, "C4": {"Vzz_1e21_V_per_m2": 0.043, "asymmetry": 0.0, "Vzz_axis": "along c (towards a neighbouring Si)"}, "C5": {"Vzz_1e21_V_per_m2": 0.014, "asymmetry": 0.0, "Vzz_axis": "along c (towards a neighbouring Si)"}, "C6": {"Vzz_1e21_V_per_m2": 0.042, "asymmetry": 0.0, "Vzz_axis": "along c (towards a neighbouring Si)"}, "C7": {"Vzz_1e21_V_per_m2": 0.014, "asymmetry": 0.0, "Vzz_axis": "along c (towards a neighbouring Si)"}, "C8": {"Vzz_1e21_V_per_m2": 0.008, "asymmetry": 0.0, "Vzz_axis": "along c (towards a neighbouring Si)"}, "C9": {"Vzz_1e21_V_per_m2": 0.043, "asymmetry": 0.0, "Vzz_axis": "along c (towards a neighbouring Si)"}, "C10": {"Vzz_1e21_V_per_m2": 0.015, "asymmetry": 0.0, "Vzz_axis": "along c (towards a neighbouring Si)"}, "C11": {"Vzz_1e21_V_per_m2": 0.043, "asymmetry": 0.0, "Vzz_axis": "along c (towards a neighbouring Si)"}, "C12": {"Vzz_1e21_V_per_m2": 0.013, "asymmetry": 0.0, "Vzz_axis": "along c (towards a neighbouring Si)"}, "C13": {"Vzz_1e21_V_per_m2": 0.2, "asymmetry": 0.0, "Vzz_axis": "along c (towards a neighbouring Si)"}, "C14": {"Vzz_1e21_V_per_m2": 0.043, "asymmetry": 0.0, "Vzz_axis": "along c (towards a neighbouring Si)"}, "C15": {"Vzz_1e21_V_per_m2": 0.015, "asymmetry": 0.0, "Vzz_axis": "along c (towards a neighbouring Si)"}, "C16": {"Vzz_1e21_V_per_m2": 0.042, "asymmetry": 0.0, "Vzz_axis": "along c (towards a neighbouring Si)"}, "C17": {"Vzz_1e21_V_per_m2": 0.013, "asymmetry": 0.0, "Vzz_axis": "along c (towards a neighbouring Si)"}, "C18": {"Vzz_1e21_V_per_m2": 0.044, "asymmetry": 0.0, "Vzz_axis": "along c (towards a neighbouring Si)"}, "C19": {"Vzz_1e21_V_per_m2": 0.009, "asymmetry": 0.0, "Vzz_axis": "along c (towards a neighbouring Si)"}, "C20": {"Vzz_1e21_V_per_m2": 0.2, "asymmetry": 0.0, "Vzz_axis": "along c (towards a neighbouring Si)"}, "C21": {"Vzz_1e21_V_per_m2": 0.2, "asymmetry": 0.0, "Vzz_axis": "along c (towards a neighbouring Si)"}, "C22": {"Vzz_1e21_V_per_m2": 0.2, "asymmetry": 0.0, "Vzz_axis": "along c (towards a neighbouring Si)"}, "C23": {"Vzz_1e21_V_per_m2": 0.2, "asymmetry": 0.0, "Vzz_axis": "along c (towards a neighbouring Si)"}, "C24": {"Vzz_1e21_V_per_m2": 0.199, "asymmetry": 0.0, "Vzz_axis": "along c (towards a neighbouring Si)"}, "C25": {"Vzz_1e21_V_per_m2": 0.2, "asymmetry": 0.0, "Vzz_axis": "along c (towards a neighbouring Si)"}, "C26": {"Vzz_1e21_V_per_m2": 0.2, "asymmetry": 0.0, "Vzz_axis": "along c (towards a neighbouring Si)"}, "C27": {"Vzz_1e21_V_per_m2": 0.2, "asymmetry": 0.0, "Vzz_axis": "along c (towards a neighbouring Si)"}, "C28": {"Vzz_1e21_V_per_m2": 0.2, "asymmetry": 0.0, "Vzz_axis": "along c (towards a neighbouring Si)"}, "C29": {"Vzz_1e21_V_per_m2": 0.2, "asymmetry": 0.0, "Vzz_axis": "along c (towards a neighbouring Si)"}, "C30": {"Vzz_1e21_V_per_m2": 0.2, "asymmetry": 0.0, "Vzz_axis": "along c (towards a neighbouring Si)"}, "C31": {"Vzz_1e21_V_per_m2": 0.04, "asymmetry": 0.0, "Vzz_axis": "along c (towards a neighbouring Si)"}, "C32": {"Vzz_1e21_V_per_m2": 0.015, "asymmetry": 0.0, "Vzz_axis": "along c (towards a neighbouring Si)"}, "C33": {"Vzz_1e21_V_per_m2": 0.043, "asymmetry": 0.0, "Vzz_axis": "along c (towards a neighbouring Si)"}, "C34": {"Vzz_1e21_V_per_m2": 0.014, "asymmetry": 0.0, "Vzz_axis": "along c (towards a neighbouring Si)"}, "C35": {"Vzz_1e21_V_per_m2": 0.042, "asymmetry": 0.0, "Vzz_axis": "along c (towards a neighbouring Si)"}, "C36": {"Vzz_1e21_V_per_m2": 0.013, "asymmetry": 0.0, "Vzz_axis": "along c (towards a neighbouring Si)"}}}, "ground_state": {"method": "r²SCAN", "program": "our DFT code", "energy_above_hull_meV_per_atom": 0, "magnetic_order": "none"}, "notes_on_the_results": {"notes": ["By Löwdin's projections, C13's p orbital along the axis of Vzz holds 1.27 electrons, and the two across it 1.29 each on average; C20's p orbital along the axis of Vzz holds 1.27 electrons, and the two across it 1.29 each on average; C30's p orbital along the axis of Vzz holds 1.27 electrons, and the two across it 1.29 each on average. These counts move charge from anions to cations, so they compare only between sites with like neighbours, and to about 0.03 electron. In our tests an imbalance of under 0.2 electron followed the gradient poorly.", "The remaining notes are on the crystal's structure and ground state.", "Another structure of this formula is level with the crystal within the error of its estimate. The estimate rests on a stored DFT result in VASP's r²SCAN, shifted by a fit to the scale of our DFT code's r²SCAN. Only the shift depends on a structure that a learned potential relaxed."]}, "run_times": {"this_property": ["Our DFT code, r²SCAN single point with electric field gradients (72 atoms, 144 k-points): 35 s on 16 vCPUs (AMD EPYC).", "Our DFT code, r²SCAN single point (72 atoms, 144 k-points): 59 s on 16 vCPUs (AMD EPYC).", "Together these used 25 vCPU-minutes."]}}